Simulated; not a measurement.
{"formula": "C14H32Gd2O28", "space_group": "P-1", "property": "magnetic ground state among collinear orders", "method": {"name": "r²SCAN+rVV10", "program": "dft", "known_error": "On compounds whose moments are Gd's in our tests, it told rightly whether a magnet has a net moment or is an antiferromagnet in 74 of 88, and gave a net moment to 14 of the 68 antiferromagnets. Its competing phases and elements may have used any of our builds. Put on one zero, their energies agreed within 0.13 meV per atom in nine of ten, but about one magnetic run in fifty ended in another state."}, "notes": ["The formula unit of a net moment is GdH₁₆C₇O₁₄.", "The moments are spins alone, and a site's is that within a sphere whose radius is about 0.4 of its atom's shortest bond.", "This is the lowest state found from 16 collinear starts.", "The gap in r²SCAN+rVV10 is typically 20 to 30% too narrow, by our tests."], "caution": "Some of these results are doubtful; see the notes after them.", "values": {"magnetic_order": "ferromagnetic", "kind_of_order_is_decided_in_this_method": false, "net_moment_μB_per_formula_unit": 7.0, "magnetisation_T": 0.25, "site_moments_μB": {"Gd": 6.88}}, "structure": {"cell": {"a": 6.078, "b": 8.679, "c": 12.982, "alpha": 100.67, "beta": 101.69, "gamma": 96.91}, "sites": [["Gd", "2i", 0.2511, 0.2226, 0.224], ["H", "2i", 0.0613, 0.7514, 0.426], ["H", "2i", 0.1552, 0.64, 0.9976], ["H", "2i", 0.1173, 0.3554, 0.789], ["H", "2i", 0.1757, 0.1136, 0.6848], ["H", "2i", 0.1807, 0.9272, 0.3149], ["H", "2i", 0.1663, 0.3183, 0.4538], ["H", "2i", 0.2138, 0.5189, 0.0688], ["H", "2i", 0.2522, 0.9831, 0.5191], ["H", "2i", 0.3003, 0.591, 0.5005], ["H", "2i", 0.3697, 0.495, 0.7435], ["H", "2i", 0.2843, 0.4559, 0.8942], ["H", "2i", 0.3501, 0.758, 0.8579], ["H", "2i", 0.366, 0.2231, 0.8741], ["H", "2i", 0.4232, 0.3087, 0.6027], ["H", "2i", 0.46, 0.2082, 0.0306], ["H", "2i", 0.4656, 0.8965, 0.1112], ["C", "2i", 0.0511, 0.9297, 0.0185], ["C", "2i", 0.0795, 0.9527, 0.5302], ["C", "2i", 0.0906, 0.991, 0.6508], ["C", "2i", 0.2324, 0.8842, 0.7073], ["C", "2i", 0.2488, 0.5952, 0.2896], ["C", "2i", 0.3964, 0.5109, 0.4591], ["C", "2i", 0.4653, 0.576, 0.3668], ["O", "2i", -0.0023, 0.7979, 0.9534], ["O", "2i", 0, 0.2134, 0.5105], ["O", "2i", 0.1313, 0.0305, 0.3292], ["O", "2i", 0.1354, 0.7967, 0.7577], ["O", "2i", 0.158, 0.7165, 0.313], ["O", "2i", 0.1686, 0.4847, 0.2085], ["O", "2i", 0.1809, 0.9588, 0.1108], ["O", "2i", 0.2573, 0.5639, 0.0116], ["O", "2i", 0.2607, 0.3607, 0.4086], ["O", "2i", 0.2793, 0.3867, 0.8231], ["O", "2i", 0.3893, 0.1275, 0.9027], ["O", "2i", 0.4267, 0.5399, 0.6862], ["O", "2i", 0.4349, 0.8915, 0.6988], ["O", "2i", 0.4948, 0.2547, 0.1095]], "relaxed_in": "r²SCAN+rVV10", "starting_structure": "a measured one from the Crystallography Open Database"}, "ground_state": {"method": "r²SCAN+rVV10", "program": "dft", "energy_above_hull_meV_per_atom": 91}, "notes_on_the_results": {"notes": ["The lowest orders that were compared lie within 1 meV per magnetic atom of each other, so in this method the crystal would order only below about 10 K, if at all, unless other pairs of spins couple more strongly.", "The magnetic order is undecided, since the lowest states are too close to rank with confidence. One of them has opposed spins and no net moment, and the values are for another."]}}